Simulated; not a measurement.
{"formula": "Ba3Rh4Sn4", "space_group": "I-43m", "property": "relaxed structure and formation energy", "method": {"name": "r²SCAN", "program": "dft", "known_error": "On alloys and other crystals with few anions or none in our tests, it missed measured formation enthalpies by 0.05 eV per atom and volumes by 1.5% on average. Its competing phases and elements may have used any of our builds. Put on one zero, their energies agreed within 0.13 meV per atom in nine of ten, but about one magnetic run in fifty ended in another state."}, "notes": ["A learned potential took the relaxation's first steps, and DFT finished it. No distortion of lower symmetry was looked for, except any that an order of spins or orbitals brings, so the crystal may be unstable against one.", "The values with spin–orbit coupling rest on a further run, with no atom moved. All the others leave it out.", "The hull is built from a list of measured and predicted phases of these elements, in the same method. Most of those were relaxed by a learned potential and then loosely by DFT, which in a few left the potential's cell as it was.", "In our tests the cohesive energies of 22 transition metals missed by 0.4 eV per atom on average, and a compound carries its elements' errors in proportion.", "The states at the Fermi level are averaged over about 0.1 eV.", "The formation energy is relative to bcc Ba, fcc Rh and grey Sn.", "Our list of phases has no other structure of this formula, so none was compared.", "r²SCAN puts grey tin, the reference for Sn, about 0.1 eV per atom too far below white tin, the metal (against the real difference in Mehl et al., arXiv:2010.07168). So a metal's formation energy can be about 0.1 eV too high for each Sn atom, as our fit to measured intermetallics also finds, with a wide scatter. That changes its energy above the hull only where elemental Sn is a competing phase."], "values": {"formation_energy_eV_per_atom": -0.667, "energy_above_hull_meV_per_atom": 3, "cohesive_energy_eV_per_atom": 4.39, "band_gap_eV": 0.0, "states_at_fermi_level_per_eV_per_atom": 0.51, "unenhanced_sommerfeld_coefficient_mJ_per_K2_per_mol_of_atoms": 1.21, "density_g_per_cm3": 7.65, "volume_Å3_per_atom": 25.63, "magnetic_order": "none", "formation_energy_with_spin_orbit_eV_per_atom": -0.667, "band_gap_with_spin_orbit_eV": 0.0, "states_at_fermi_level_with_spin_orbit_per_eV_per_atom": 0.51, "dimensions_of_bonding": 3, "is_polar": false, "nearest_neighbours_Å": {"Rh–Sn": 2.66, "Ba–Sn": 3.39}, "neighbours": {"Ba": "8 Sn (4 at 3.39 and 4 at 3.94 Å), 4 Rh at 3.43 Å and 4 Ba at 4.13 Å", "Rh": "4 Sn (1 at 2.66 and 3 at 2.71 Å), 3 Rh at 2.89 Å and 3 Ba at 3.43 Å", "Sn": "4 Rh (1 at 2.66 and 3 at 2.71 Å) and 6 Ba (3 at 3.39 and 3 at 3.94 Å)"}, "lowest_mixture_of_other_formulas": [{"formula": "BaRhSn", "space_group": "P2_1/c", "share_of_atoms": 0.545, "formation_energy_eV_per_atom": -0.675, "structure_is_from": "OQMD"}, {"formula": "BaRh2Sn2", "space_group": "I4/mmm", "share_of_atoms": 0.455, "formation_energy_eV_per_atom": -0.663, "structure_is_by_analogy": true}], "energy_above_that_mixture_meV_per_atom": 3}, "structure": {"cell": {"a": 8.261}, "sites": [["Ba", "6b", 0, 0.5, 0.5], ["Rh", "8c", 0.1239, 0.1239, 0.1239], ["Sn", "8c", 0.3094, 0.3094, 0.3094]], "relaxed_in": "r²SCAN", "before_relaxation": {"source": "a calculated one, made by putting other elements into a structure from the Materials Project or the Crystallography Open Database and relaxing it with the learned potential PET-OMat", "space_group": "I-43m", "cell": {"a": 8.328}, "sites": [["Ba", "6b", 0, 0.5, 0.5], ["Rh", "8c", 0.125, 0.125, 0.125], ["Sn", "8c", 0.3098, 0.3098, 0.3098]]}}, "notes_on_the_results": {"notes": ["The relaxed crystal is itself among the listed phases, one from OQMD.", "No lower state came from starting with parallel or opposed spins."]}, "run_times": {"relaxation_and_ground_state": ["The learned potential PET-MAD, first guess at the structure, which DFT may not use (11 atoms): 8 s on 4 vCPUs (AMD EPYC).", "r²SCAN single point, 10 runs: from 9 s (11 atoms, 6×6×6 k-mesh, light settings) to 29 s (11 atoms, 5×5×5 k-mesh, spin-polarised, light settings) on 4 vCPUs (AMD EPYC), summing to 2.7 min.", "r²SCAN single point, 2 runs (22 atoms, spin-polarised, light settings): 9 s (54 k-points) and 29 s (108 k-points) on 16 vCPUs (AMD EPYC).", "r²SCAN relaxation (11 atoms, 6×6×6 k-mesh, 5 steps): 9 s on 16 vCPUs (AMD EPYC).", "r²SCAN single point with band energies (11 atoms, 6×6×6 k-mesh, bands at 47 k-points): 27 s on 4 vCPUs (AMD EPYC).", "r²SCAN single point with density of states (11 atoms, 4×4×4 k-mesh, 8×8×8 k-mesh for the density of states): 17 s on 4 vCPUs (AMD EPYC).", "r²SCAN+SOC single point with density of states (11 atoms, 4×4×4 k-mesh, 8×8×8 k-mesh for the density of states): 24 s on 16 vCPUs (AMD EPYC).", "Together these used 33 vCPU-minutes."]}}